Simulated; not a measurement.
{"step": "SiHCl3* → SiHCl2* + Cl*", "face": "HfSi(210)", "about": "Part of a network of reactions for the thermal atomic layer deposition of HfSi on itself. The slab was cut from the crystal at rev-vdW-DF2's lattice (a = 6.878, b = 3.778, c = 5.234 Å), and is 6.0 Å thick, with its lowest 42% of atoms held and Si outermost. In rev-vdW-DF2 it had the lowest surface energy of 39 endings of 9 low-index faces that aren't polar, each in its smallest cell, at chemical potentials midway between those of the film's equilibria with its two neighbouring solids. In rev-vdW-DF2's tests of this slab with Cl, CO and an adatom, a finer k-mesh than the energies' moved an energy of adsorption by up to 0.004 eV (0.2%), a wider cell (where the site was the same) by 0.009 eV (0.5%), and more held layers by 0.07 eV (4.1%), where the percentages are of those energies' mean size.", "method": "Plane-wave PAW DFT in our DFT code. rev-vdW-DF2 made the structures and vibrations, from starts that learned potentials proposed, and r²SCAN+rVV10, optB88-vdW and RPBE are single points on those structures. optB88-vdW is close kin to rev-vdW-DF2, so their agreement shows little, and RPBE has no dispersion, so it binds large fragments too weakly. A star marks what is adsorbed. Each fragment is alone in its cell on a clean face, where a film that grows is crowded and rough. Energies are electronic, with no zero-point energy unless they say so. The slab is Hf24Si24, with its lowest 20 atoms held, in a cell of 1.07 nm² by 22.5 Å, with a dipole correction. Its k-mesh is 2×2 shifted for structures and 3×3 for energies, which are extrapolated from a Gaussian smearing of 0.2 eV. Each energy had a search for lower electronic states. rev-vdW-DF2's also tested for a magnet, and the other methods have spin only where it found one. Wavenumbers are with the slab held still, so by the reduced mass the stretch of a bond to one of its atoms is too low, by up to about half where that atom is much the lighter. Reactants and products are each at their lowest found, and apart, from runs that aren't among those timed here. For a metal complex that any cycle doses, a whole silane, H2, O2, O3 and N2O, that is only among the forms in which it lands from the gas. Free molecules and solids were relaxed in rev-vdW-DF2 too, in cells and meshes of their own, and each method has one cutoff for them and the slab. Atoms count as bonded within 1.22 times the sum of their covalent radii plus 0.1 Å, and hollows of different stacking aren't told apart.", "search": "The learned potential PET-MAD began 18 scans and 40 guesses with the bonds half made, and refined the lowest, which it also tried at 24 other places. Another learned potential climbed from 32 copies of the lowest tops. DFT tried 3 of the lowest paths, and a lower one may exist. Moves between sites and conformers are taken to be faster than the step. One calculator jumped between all these structures, which is the likely cause of any warning on its trajectory's energy.", "known_errors": ["Against 15 barriers of small molecules on Ru, Rh, Ir and NiAl, derived from measurements (three are those of functionals that match molecular beams, one of them RPBE), the mean absolute error was 0.41 eV (46% of the mean size) in rev-vdW-DF2, 0.50 (55%) in r²SCAN+rVV10, 0.35 (39%) in optB88-vdW and 0.16 (18%) in RPBE. On average rev-vdW-DF2 put the 7 from the gas 0.56 eV (77%) too low, the 5 splittings on the surface 0.29 eV (31%) too low and the 3 recombinations 0.28 eV (22%) too high. In rev-vdW-DF2, 29 differences between them of over 0.2 eV (0.87 on average) were 58% off, and 86% had the right sign. So rev-vdW-DF2 missed our pass mark (0.2 eV and 25%, with differences under 50% off and 85% right in sign). RPBE met it. Trends between faces are barely tested. No measured case had a halogen, a precursor or a large ligand, or was on Mo or a silicide.", "A random 162 steps were searched again on PET-MAD alone, about three times as hard and from another seed. In rev-vdW-DF2 its top was over 0.1 eV lower (about 14% of a typical barrier) in 24, and that much higher in 11. Only 10 of the lower ones were converged saddles that lead to the products, and those were at most 0.5 eV lower.", "As a test of the program alone, VASP made r²SCAN+rVV10 single points on the same structures for 1099 steps of smaller fragments without spin. Its barriers differed from our DFT code's by a mean 0.004 eV (0.6% of their mean size), and by at most 0.03."], "outcome": "The top is a saddle that was converged on DFT's forces, with a negative curvature along its mode. DFT relaxations from its two sides gave the structures before and after it. Those could stop at 0.05 eV/Å, so either may be a shelf and no true minimum.", "top_above_the_reactants_eV": {"rev-vdW-DF2": 0.09, "r²SCAN+rVV10": 0.16, "optB88-vdW": 0.05, "RPBE": 0.07, "range": "0.11 eV, of values near zero (0.11 eV without RPBE)"}, "top_above_the_free_molecule_eV": {"rev-vdW-DF2": -1.63, "r²SCAN+rVV10": -1.56, "optB88-vdW": -1.63, "RPBE": -0.45, "range": "1.18 eV, 90% of their mean size (0.07 eV without RPBE)", "signs": "agree"}, "reaction_energy_eV": {"rev-vdW-DF2": -0.91, "r²SCAN+rVV10": -0.88, "optB88-vdW": -1.02, "RPBE": -0.94, "range": "0.14 eV, 15% of their mean size (0.14 eV without RPBE)", "signs": "agree"}, "rates": {"about": "By transition-state theory, at kT/h over the highest in free energy of the top and the two sides, with no tunnelling, diffusion or count of equivalent paths. Where two fragments meet, a constant is per site, and is to be multiplied by both coverages. The adsorbate's atoms vibrate harmonically on a rigid slab, with imaginary modes and those under 50 cm⁻¹ raised to that, which understates the entropy of what is loosely bound.", "°C": [200, 300, 400], "forward": {"rev-vdW-DF2_zero_point_change_to_the_top_eV": 0.01, "rev-vdW-DF2_prefactor_over_the_top_at_300_°C_per_s": "2.7e+12", "log10_rate_constant_per_s": {"rev-vdW-DF2": [11.4, 11.6, 11.7], "r²SCAN+rVV10": [10.6, 10.9, 11.1], "optB88-vdW": [11.8, 11.9, 12.0], "RPBE": [11.5, 11.7, 11.8], "range": [1.2, 1.0, 0.9], "range_without_RPBE": [1.2, 1.0, 0.9]}}, "backward": {"rev-vdW-DF2_zero_point_change_to_the_top_eV": 0.01, "rev-vdW-DF2_prefactor_over_the_top_at_300_°C_per_s": "1.2e+12", "log10_rate_constant_per_s": {"rev-vdW-DF2": [1.4, 3.3, 4.6], "r²SCAN+rVV10": [1.0, 2.9, 4.3], "optB88-vdW": [0.6, 2.6, 4.0], "RPBE": [1.3, 3.1, 4.5], "range": [0.8, 0.7, 0.6], "range_without_RPBE": [0.8, 0.7, 0.6]}}, "from_the_gas": {"about": "Of an ideal gas that is trapped at every collision, and then either leaves or takes this step, on 15 sites a nm².", "collisions_per_site_and_s_at_10_Pa": [6900.0, 6300.0, 5800.0], "log10_chance_per_collision": {"rev-vdW-DF2": [0.0, 0.0, 0.0], "r²SCAN+rVV10": [0.0, 0.0, 0.0], "optB88-vdW": [0.0, 0.0, 0.0], "RPBE": [-0.3, -0.8, -1.2], "range": [0.3, 0.8, 1.2], "range_without_RPBE": [0.0, 0.0, 0.0]}}}, "in_rev-vdW-DF2": {"apart": {"SiHCl3*": "Cl to 1 Hf (×2); Si to 2 Hf; H to 1 Hf", "Cl*": "Cl to 1 Hf", "SiHCl2*": "Cl to 1 Hf (×2); Si to 1 Hf"}, "along_the_path": {"before": {"eV_against_the_top_on_the_structures_mesh": -0.09, "parting_Si2–Cl5_Å": 2.34, "bonded": "Cl to 1 Hf (×2); Si to 2 Hf; H to 1 Hf"}, "top": {"eV_against_the_top_on_the_structures_mesh": 0.0, "parting_Si2–Cl5_Å": 2.9, "bonded": "Cl to 1 Hf (×2); Si to 2 Hf; H to 1 Hf"}, "after": {"eV_against_the_top_on_the_structures_mesh": -0.04, "parting_Si2–Cl5_Å": 3.21, "bonded": "Cl to 1 Hf (×2); Si to 2 Hf; H to 1 Hf"}}, "at_the_top": {"bonds_to_the_slab_Å": {"Cl1–Hf(s)": [2.74], "Si2–Hf(s)": [2.63, 2.98], "H3–Hf(s)": [1.98], "Cl5–Hf(s)": [2.44]}, "own_bonds_Å": {"Cl1–Si2": 2.24, "Si2–H3": 1.61, "Si2–Cl4": 2.07}, "bader_charge_e": -1.18, "bader_charges_e": {"Cl1": -0.71, "Si2": 1.49, "H3": -0.63, "Cl4": -0.71, "Cl5": -0.61}, "work_function_eV": {"clean": 4.4, "with_it": 5.0}, "d_band_centre_of_the_bonded_atoms_when_clean_eV": 1.4, "largest_move_of_a_slab_atom_Å": 0.33, "wavenumbers_cm-1": "33i 59 62 89 122 137 148 192 204 281 320 518 579 1347 1468", "structure_Å": "Cl1 0.00 0.00 2.23; Si2 0.10 2.16 1.62; H3 1.61 2.04 1.06; Cl4 0.68 2.98 3.43; Cl5 -2.41 3.46 2.28; Hf(s) 0.41 -1.07 -0.27; Hf(s) 1.06 2.18 -0.84; Hf(s) -1.93 3.49 -0.12"}}, "doubts": ["Some of these results are doubtful; see the notes after them."], "notes_on_the_results": {"doubts": ["On PET-MAD the molecule broke as it landed in 13 of 112 tries, so it probably also has a faster way to split than this one."]}, "run_times": ["a search for a fragment's poses with the learned potential PET-MAD (53 atoms): 322 s on 16 vCPUs (AMD EPYC).", "a search for a step's saddles with the learned potential PET-MAD (53 atoms): 695 s on 16 vCPUs (AMD EPYC).", "rev-vdW-DF2 search for a saddle and its ends in our DFT code, with the learned potential PET-MAD choosing the steps, 2 runs (53 atoms): 441 to 852 s each on 16 vCPUs (Intel Xeon).", "rev-vdW-DF2 relaxation of a slab in our DFT code (48 atoms): 69 s on 16 vCPUs (Intel Xeon).", "rev-vdW-DF2 single point on a slab in our DFT code, with a search for lower electronic states, 3 runs (48 to 53 atoms): 25 to 248 s each on 16 vCPUs (AMD EPYC, Intel Xeon).", "r²SCAN+rVV10 single point on a slab in our DFT code, with a search for lower electronic states, 2 runs (48 to 53 atoms): 90 to 167 s each on 16 vCPUs (AMD EPYC, Intel Xeon).", "optB88-vdW single point on a slab in our DFT code, with a search for lower electronic states, 2 runs (48 to 53 atoms): 50 to 53 s each on 16 vCPUs (AMD EPYC, Intel Xeon).", "RPBE single point on a slab in our DFT code, with a search for lower electronic states, 2 runs (48 to 53 atoms): 24 to 78 s each on 16 vCPUs (AMD EPYC, Intel Xeon).", "searches for saddles and their ends with a learned potential, and not DFT (53 atoms): 18 s on one shared H100.", "rev-vdW-DF2 force constants of an adsorbate by finite differences in our DFT code (53 atoms): 569 s on 16 vCPUs (Intel Xeon)."]}